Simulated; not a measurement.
{"formula": "MnV2O4", "space_group": "Fd-3m", "property": "relaxed structure and ground state", "method": {"name": "rev-vdW-DF2", "program": "VASP 6.6.1", "in_general": "The crystal is relaxed with density functional theory in VASP, a plane-wave PAW code, using rev-vdW-DF2, a nonlocal van der Waals functional, with spin. DFT starts from a learned potential's guess (PET-MAD or PET-OMat) where that lies near the starting structure, and from the starting structure too where the guess goes far. A few collinear magnetic orders are tried wherever a moment survives, and the relaxation keeps the starting symmetry unless such an order lowers it. All this is at 0 K, for perfectly ordered crystals, without zero-point energy, spin–orbit coupling or a Hubbard U. VASP gives the energies, forces and stresses, and our own optimiser moves the atoms and the cell, with the stress corrected for the finite cutoff.", "caveats": ["This functional's exchange is a GGA's, which makes a magnetic insulator's gap far too narrow, or closes it. In our test rev-vdW-DF2 gave NiCl₂ 1.0 eV, where HSE06 gave 4.2.", "The ground state's runs didn't search the filling of the open d or f shell, so a state of lower energy, perhaps with a gap, may have been missed."]}, "notes": ["This functional's exchange is a GGA's, which makes a magnetic insulator's gap far too narrow, or closes it. In our test rev-vdW-DF2 gave NiCl₂ 1.0 eV, where HSE06 gave 4.2."], "structure": {"origin_choice": 2, "cell": {"a": 8.41}, "sites": [["Mn", "8a", 0.125, 0.125, 0.125], ["V", "16d", 0.5, 0.5, 0.5], ["O", "32e", 0.2606, 0.2606, 0.2606]], "relaxed_in": "rev-vdW-DF2", "starting_structure": "a measured one from the Crystallography Open Database", "before_relaxation": {"space_group": "Fd-3m", "origin_choice": 2, "cell": {"a": 8.52}, "sites": [["Mn", "8a", 0.125, 0.125, 0.125], ["V", "16d", 0.5, 0.5, 0.5], ["O", "32e", 0.2633, 0.2633, 0.2633]]}}, "values": {"volume_Å3_per_atom": 10.62, "density_g_per_cm3": 4.93, "formation_energy_eV_per_atom": -2.181, "band_gap_eV": 0.0, "magnetic_order": "antiferromagnetic", "net_spin_moment_μB_per_formula_unit": 0.0, "largest_atomic_spin_moment_μB": 3.64}, "measured": ["Measured at an unlisted temperature: a = 8.520 Å (Comptes Rendus Hebdomadaires des Seances de l'Academie des Sciences 255, 2244, 1962; COD 9014940). The relaxed volume is 3.8% smaller. In the measured cell, the relaxed fractional coordinates put every atom within 0.04 Å of its measured place."], "notes_on_the_results": {"notes": ["Relaxed MnV₂O₄: space group Fd-3m, 14 atoms in the primitive cell, 10.62 Å³ per atom, 4.93 g/cm³", "Neighbours: Mn has 4 O at 1.98 Å [MnO₄ tetrahedron]. V has 6 O at 2.02 Å [VO₆ octahedron, angles 85 to 95°]. O has 1 Mn at 1.98 Å and 3 V at 2.02 Å. The shortest V–V distance is 2.97 Å, Mn–V 3.49 Å and Mn–Mn 3.64 Å.", "Formation energy: −2.181 eV per atom, from antiferromagnetic γ-Mn (space group I4/mmm, not its usual form), bcc V (space group Im-3m) and O₂ molecules.", "Magnetism: undecided, since the lowest states are too close to rank with confidence. One has a net moment of 4.7 μB per formula unit, and the results here are for another, which is antiferromagnetic, with no net moment. Spins are opposed in 2/3 of the V–V pairs at 2.97 Å and in half of the Mn–V pairs at 3.49 Å. The spins form (100) layers 1.1 Å apart, two up and two down. The moments within atomic spheres, whose radii are about 0.4 of each atom's shortest bond and so grow with it, are Mn ±3.64, V ±1.30, O ±0.03 μB.", "This is the lowest state found from 12 collinear starts. On the structure relaxed from parallel spins, rougher runs with fewer k-points give the states these energies in meV per Mn or V atom, by the share of pairs that are opposed: Mn opposed to V (none of V–V at 3.00 Å, all of Mn–V at 3.51 Å and none of Mn–Mn at 3.67 Å), −109; half of V–V at 3.00 Å, 3/4 of Mn–V at 3.51 Å and none of Mn–Mn at 3.67 Å, −98; 2/3 of V–V at 3.00 Å, half of Mn–V at 3.51 Å and none of Mn–Mn at 3.67 Å, −88; this order (2/3 of V–V at 3.00 Å, half of Mn–V at 3.51 Å and all of Mn–Mn at 3.67 Å), −85; parallel, 0. With each relaxed and with the full k-points, this state lies 114 meV per Mn or V atom below parallel spins. The order that is lowest in the list ends 0.6 meV per Mn or V atom above this one. Some spins of a parallel start on this state's own structure turned over or shrank. The list leaves out further states, from −75 up.", "This order strains the crystal by up to 0.9% and shifts atoms by up to 0.08 Å, which is averaged out in the structure above. Before that averaging, V has 6 O (2 at 1.99, 3 at 2.03 and 1 at 2.05 Å).", "Band gap (rev-vdW-DF2): none, so it is a metal. The density of states at the Fermi level, averaged over about 0.1 eV, is 0.71 per eV per atom."]}, "run_times": {"this_calculation": ["VASP, rev-vdW-DF2 single point, 19 runs (14 atoms, spin-polarised): from 69 s (5×5×5 k-mesh, light settings) to 5.2 min (7×7×7 k-mesh) on 16 vCPUs, summing to 46 min.", "VASP, rev-vdW-DF2 single point, 3 runs (28 atoms, spin-polarised, light settings): from 2.9 min to 4.7 min (both of those: 64 k-points) on 32 vCPUs, summing to 12 min.", "The learned potential PET-OMat, finite-difference Hessian to precondition DFT's relaxation, 4 runs (14 atoms): 8 to 10 s each on 4 vCPUs (Intel Xeon), summing to 37 s.", "VASP, rev-vdW-DF2 relaxation, 4 runs (14 atoms, 5×5×5 k-mesh, spin-polarised): from 3.5 min (3 steps) to 21 min (7 steps) on 16 vCPUs, summing to 39 min.", "VASP, rev-vdW-DF2 single point with band energies (14 atoms, 7×7×7 k-mesh, bands at 153 k-points, spin-polarised): 16 min on 16 vCPUs (AMD EPYC).", "Together these used 33 vCPU-hours."]}}